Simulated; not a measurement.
{"property": "adsorption energy", "adsorbate": "TaCl5", "adsorbate_name": "tantalum pentachloride", "adsorbate_formula": "Cl5Ta", "surface": "bare β-Ga₂O₃(010)", "series": ["Adsorption of compounds of Ta on bare β-Ga₂O₃(010), changing the ligands", "Adsorption of the compounds MCl5 on bare β-Ga₂O₃(010), changing the central atom M", "Adsorption of TaCl5 on bare oxides, changing the oxide", "Adsorption of TaCl5 on β-Ga₂O₃(010), changing how the surface is ended"], "definition": "The energy of the slab with one adsorbate, less those of the relaxed clean slab and the free adsorbate, so that a negative one means binding. It has no zero-point, thermal or spin–orbit term.", "method": "Plane-wave PAW DFT, with a dipole correction and Gaussian smearing of 0.01 eV, extrapolated to none. r²SCAN+rVV10 relaxed the slabs at a cutoff of 570 eV with the Γ point. rev-vdW-DF2, RPBE-D3, HSE06-D3 and ωB97M-V are self-consistent single points on those structures, at 510 eV (570 for ωB97M-V). D3 is the dftd3 library's, with zero damping for RPBE and Becke–Johnson damping for HSE06. The free adsorbate is in a box, at Γ. The DFT code's cutoffs are the middle of a smooth edge, and its single points have its search for lower electronic states. The slab's runs have no spin, and that with the adsorbate was tested for a magnetic state.", "slab": "The slab was cut from the bulk crystal, with 6 planes, of which the lowest 2 are held. Its back is bare and relaxed. Its cell has 48 Ga and 72 O, and one adsorbate on one side, which is 0.73 per nm².", "search": "The learned potential PET-MAD with D3 and another learned potential proposed poses from 208 starts and 48 further moves. DFT took a few steps in 13 trials, and went on to relax 4. The search was for the whole molecule, and didn't look for its reactions, whose products may lie much lower. Starts were put in contact, so a barrier may lie between the gas and a structure here.", "known_errors": "Against 25 measured energies of small molecules on bare MgO, TiO₂ and ZnO, r²SCAN+rVV10 passed our check. It missed them by 0.12 eV on average (20% of their mean), always binding too strongly, and changes between like cases by 0.08 eV (23%). The other methods' errors in the energies were 9% in rev-vdW-DF2, 17% in RPBE-D3, 24% in HSE06-D3 and 19% in ωB97M-V. None of those adsorbates had Cl or Ta, so this case counts as unchecked. In 76 adsorptions of molecules on silicon and, less often, its oxide and nitride, mostly weak ones, the mean differences from our values corrected to CCSD(T) were 8% (0.05 eV) for r²SCAN+rVV10, 10% for rev-vdW-DF2, 12% for ωB97M-V, 15% for RPBE-D3 and 17% for HSE06-D3. In 70 random cases, two searches that were at least as thorough as this one differed by over 0.05 eV in five (by up to 1.2 eV, or about 50%), and in a sixth only one of them found a minimum with the molecule whole. So a lower structure is missed in a few per cent or more. In 25 cases, 1.3 to 2 times the area moved the energy by 0.02 eV on average (1%), and 0.19 at most. In 27 cases on nine crystalline faces, a slab half as thick again moved it by 0.01 eV on average (1%) and 0.08 at most, but on rutile TiO₂(110) the thickness moved it by up to 0.3 eV (12%).", "notes": ["The energies here count from a higher, metastable form."], "doubts": ["Some of these results are doubtful; see the notes after them."], "adsorption_energy_eV": {"r²SCAN+rVV10": -3.78, "rev-vdW-DF2": -3.2, "RPBE-D3": -2.82, "HSE06-D3": -3.93, "ωB97M-V": -3.91}, "agreement": "The 5 functionals agree on the sign. They span 1.11 eV, or 29% of r²SCAN+rVV10's value.", "lower_product_from_another_start": {"about": "So in r²SCAN+rVV10 the whole adsorbate is at best metastable. The barrier to this wasn't calculated and may be high, and other products may lie lower.", "binding": "It is split into Cl4Ta (bonded to the surface's Ga and O) and Cl (bonded to the surface's Ga). Within the adsorbate 1 Ta–Cl bond opened. Within the slab 3 Ga–O bonds opened and 1 Ga–O bond formed.", "energy_from_the_same_zero_eV": {"r²SCAN+rVV10": -5.18, "rev-vdW-DF2": -4.43, "RPBE-D3": -4.12, "HSE06-D3": -5.46, "ωB97M-V": -5.32}}, "in_r²SCAN+rVV10": {"geometry": {"about": "A bond here is a distance within 0.4 Å of the sum of two covalent radii, or 0.3 Å with H.", "binding": "Its Ta is bonded to 2 O of the surface; 2 of its Cl are each bonded to 1 Ga of the surface; 1 of its Cl is bonded to 2 Ga of the surface.", "bonds_to_the_surface": {"adsorbate Ta (which had bonds to 5 Cl) to surface O (which had bonds to 2 Ga)": {"ang": [1.94], "bond_index_ICOBI": [0.89]}, "adsorbate Ta (which had bonds to 5 Cl) to surface O (which had bonds to 3 Ga)": {"ang": [2.17], "bond_index_ICOBI": [0.49]}, "adsorbate Cl (which had bonds to 1 Ta) to surface Ga (which had bonds to 3 O)": {"ang": [2.21, 2.44, 2.58], "bond_index_ICOBI": [0.74, 0.42, 0.36]}, "adsorbate Cl (which had bonds to 1 Ta) to surface Ga (which had bonds to 4 O)": {"ang": [2.52], "bond_index_ICOBI": [0.37]}}, "height_of_its_lowest_Cl_over_the_outermost_O_ang": 1.56, "its_most_changed_bonds_free_and_adsorbed_ang": {"Ta–Cl": [[2.319, 2.875], [2.267, 2.637], [2.319, 2.392], [2.267, 2.313]]}, "largest_move_in_the_slab_but_for_H_ang": {"Ga": 0.48}, "shortest_distance_to_its_periodic_images_ang": 8.01}, "parts_of_the_energy_eV": {"straining_the_slab": 2.05, "straining_the_adsorbate": 4.04, "joining_the_two_in_those_shapes": -9.87}, "rVV10's_term_within_the_whole_eV": -0.7, "bader_charges_e": {"net_on_the_adsorbate's_atoms": 0.0, "at_its_closest_bonds_before_and_after": {"surface O (which had bonds to 2 Ga)": [-1.24, -1.25], "adsorbate Ta (which had bonds to 5 Cl)": [2.56, 2.7], "surface O (which had bonds to 3 Ga)": [-1.25, -1.29], "surface Ga (which had bonds to 4 O)": [1.92, 1.91]}}, "dipole_of_the_free_adsorbate_debye": 0.01, "shift_of_the_vacuum_level_on_adsorption_eV": 0.03, "vibrations": {"about": "Harmonic and unscaled. The slab is fixed but for atoms bonded to the adsorbate (unless 6.5 or more times as heavy as their partner), so some modes are partly the slab's. The zero-point change is with all of it fixed. The adsorbed list has only modes with over 12% of their kinetic energy on the adsorbate, so it may lack the Ta–O stretching against the surface, in which mostly the slab's lighter atom moves. Modes against the surface are rough, and those under 100 cm⁻¹ aren't listed.", "free_per_cm": [406, 405, 405, 365, 332, 188, 187, 167, 141, 141], "adsorbed_per_cm": [412, 380, 377, 372, 355, 345, 344, 327, 317, 270, 259, 255, 242, 235, 216, 198, 178, 171, 162, 152, 135, 129, 111, 110], "change_of_zero_point_energy_on_adsorption_eV": 0.03}, "other_relaxed_structures": [{"binding": "Its Ta is bonded to 1 O of the surface; 2 of its Cl are each bonded to 1 Ga of the surface.", "closest_bonds": ["adsorbate Ta (which had bonds to 5 Cl) to surface O (which had bonds to 2 Ga), 1.90 Å", "adsorbate Cl (which had bonds to 1 Ta) to surface Ga (which had bonds to 3 O), 2.23 Å"], "energy_from_the_same_zero_eV": -3.67}], "structure": {"about": "In Å, from the slab's nearest atom, with z along the outward normal.", "cell_ang": [[11.595, 0.0, 0.0], [-2.913, 11.854, 0.0], [0.0, 0.0, 29.0]], "adsorbate": ["Ta -0.94 -0.36 1.65", "Cl -1.03 0.19 3.90", "Cl -2.38 1.85 1.60", "Cl 0.73 -1.91 2.02", "Cl -2.47 -2.12 2.21", "Cl 1.22 1.49 2.04"], "nearest_atoms_of_the_slab": ["O 0.00 0.00 0.00", "O -2.43 -0.44 0.08", "Ga 1.76 0.75 0.02", "Ga -1.28 3.15 -0.16", "Ga -2.69 -2.42 -0.28", "Ga -3.97 0.68 -0.05", "O -2.76 4.19 -0.08", "O -2.66 -4.17 0.01", "O 0.20 -4.14 0.03", "O 0.29 3.87 0.03", "Ga -1.13 -0.04 -1.61", "O -1.29 1.89 -1.54", "Ga 3.08 -2.19 -0.34", "O 3.21 -0.35 0.00", "O -3.93 1.82 -1.48", "O 1.72 1.82 -1.46", "O -1.28 -2.02 -1.56", "Ga 0.26 -3.12 -1.45", "O 3.14 -3.93 0.04", "O 3.01 4.16 0.05", "O 1.75 -2.05 -1.67"]}}, "orbital_levels_from_the_vacuum_eV": {"about": "A thin slab's edges differ from a thick crystal's, and may be those of either face. An empty level within 1.2 eV of the vacuum is left out.", "r²SCAN+rVV10": {"clean_slab_over_the_whole_zone": {"highest_filled": -6.41, "lowest_empty": -4.49}, "free_adsorbate": {"highest_filled": -8.12, "lowest_empty": -4.33}, "with_the_adsorbate_on_the_mesh": {"highest_filled": -6.41, "lowest_empty": -4.99, "shares_of_those_on_the_adsorbate": [0.0, 0.88]}}, "HSE06": {"clean_slab_over_the_whole_zone": {"highest_filled": -7.19, "lowest_empty": -4.08}, "free_adsorbate": {"highest_filled": -8.75, "lowest_empty": -4.07}, "with_the_adsorbate_on_the_mesh": {"highest_filled": -7.21, "lowest_empty": -4.66, "shares_of_those_on_the_adsorbate": [0.0, 0.88]}}}, "notes_on_the_results": {"doubts": ["It counts as whole, but has 1 Ta–Cl bond stretched by over 18%, and so has gone part of the way to a reaction."]}, "runs_below": "They are those on the slab with its adsorbate, and any that ran out of memory. The references' had like inputs, and are left out with their warnings. The first steps were stopped after six on purpose, which the DFT code can call a failure.", "run_times": ["relaxations with a learned potential, and not DFT (126 atoms): 37 s on one shared H100.", "search for poses with the learned potential PET-MAD-S 1.6.0 and D3 (126 atoms): 923 s on 16 vCPUs (AMD EPYC).", "r²SCAN+rVV10 first steps from several poses in the DFT code, 4 runs (126 atoms): 328 to 688 s each on 8 vCPUs (AMD EPYC, Intel Xeon).", "r²SCAN+rVV10 relaxation, 3 runs (126 atoms): 53 to 133 s each on 8 vCPUs (AMD EPYC).", "r²SCAN+rVV10 forces at displaced structures, for vibrations, in the DFT code (126 atoms): 3,430 s on 8 vCPUs (Intel Xeon).", "r²SCAN+rVV10 single point, 3 runs (126 atoms): 339 to 583 s each on 8 vCPUs (Intel Xeon).", "rev-vdW-DF2 and RPBE single points, 2 runs (126 atoms): 48 to 100 s each on 8 vCPUs (AMD EPYC, Intel Xeon).", "HSE06 single point, 2 runs (126 atoms): 409 to 558 s each on 8 vCPUs (AMD EPYC).", "ωB97M-V single point, 2 runs (126 atoms): 2,015 to 3,179 s each on 8 vCPUs (Intel Xeon)."]}